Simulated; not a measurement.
{"formula": "Bi5Ge2O12", "space_group": "C2/m", "property": "orbital make-up of the electronic states", "method": {"name": "r²SCAN, with Löwdin's projections of the states", "program": "our DFT code", "known_error": "In our tests on 61 crystals, our DFT code and VASP agreed within 0.05 eV on a centre and 1 point on a share nine times in ten, but another choice of orbitals often changes a share by 10 to 60% of itself, and typically moves a centre by 0.1 eV, or by 0.3 for an early metal's d and 0.7 for a metal's p."}, "notes": ["Our DFT code projects the states on free atoms' orbitals, made orthogonal by Löwdin's method, and our own script averages over energy, so counts and shares are approximate.", "A shell's centre is the mean energy of the middle 80% of its filled states, over all its element's atoms, and its marks are the means around their 10% and 90% points. Its count includes its share of the bonds, so a formally empty shell has one too.", "What a shell has below the lowest energy that is counted, as in the 2s bands of N, O and F, is left out, so its count can be short.", "Energies are from the valence-band top, and states are counted down to −12 eV, or −17 for Bi 6s and Ge 4s. A shell may have gaps between its marks, so its centre is a mean and needn't be a level. Weight in a distant band can pull a mark far out, and the centre too.", "The shares of the highest filled and the lowest empty state are means over any states that are degenerate with them. Those within 0.3 eV can differ, since a flatter band nearby can outweigh that state.", "The rest of the states lies in shells that aren't named, such as most elements' outer s, or in no orbital, as between the atoms.", "These states are calculated without spin–orbit coupling, which would split Bi 6p.", "The remaining notes are on the crystal's structure and ground state.", "r²SCAN can choose the wrong magnetic order, or give one to a crystal that really has none."], "caution": "The crystal's structure or ground state is in some doubt; see the notes after the results.", "structure": {"cell": {"a": 12.451, "b": 5.974, "c": 7.322, "beta": 103.92}, "sites": [["Bi", "2a", 0, 0, 0], ["Bi", "4i", 0.3197, 0, 0.1422], ["Bi", "4i", 0.3047, 0, 0.6561], ["Ge", "4h", 0, 0.2381, 0.5], ["O", "4i", -0.0049, 0, 0.3249], ["O", "4i", 0.5003, 0, 0.6759], ["O", "8j", 0.1392, 0.246, 0.0543], ["O", "8j", 0.1526, 0.2619, 0.5552]], "relaxed_in": "r²SCAN", "starting_structure": "a calculated one from the Alexandria database"}, "values": {"filled_shells": {"Bi 6s": {"electrons_per_atom": 1.7, "centre_eV": -8.65, "lower_mark_eV": -10.6, "upper_mark_eV": -0.9}, "Bi 6p": {"electrons_per_atom": 1.3, "centre_eV": -4.31, "lower_mark_eV": -6.1, "upper_mark_eV": -2.4}, "Ge 4s": {"electrons_per_atom": 0.6, "centre_eV": -8.28, "lower_mark_eV": -9.7, "upper_mark_eV": -6.5}, "Ge 4p": {"electrons_per_atom": 0.9, "centre_eV": -5.34, "lower_mark_eV": -6.4, "upper_mark_eV": -3.5}, "O 2p": {"electrons_per_atom": 5.0, "centre_eV": -3.29, "lower_mark_eV": -6.8, "upper_mark_eV": -1.3}}, "shares_within_0.3_eV_of_the_valence_band_top_percent": {"O 2p": 67, "Bi 6s": 24, "Bi 6p": 5, "Ge 4p": 1, "the rest": 4}, "shares_within_0.3_eV_of_the_conduction_band_bottom_percent": {"O 2p": 66, "Bi 6s": 24, "Bi 6p": 6, "Ge 4p": 1, "the rest": 4}, "shares_of_the_highest_filled_state_percent": {"O 2p": 67, "Bi 6s": 25, "Bi 6p": 4, "Ge 4p": 1, "the rest": 3}, "shares_of_the_lowest_empty_state_percent": {"O 2p": 62, "Bi 6s": 23, "Bi 6p": 9, "Ge 4p": 1, "the rest": 5}}, "ground_state": {"method": "r²SCAN", "program": "our DFT code", "energy_above_hull_meV_per_atom": 85, "magnetic_order": "antiferromagnetic"}, "notes_on_the_results": {"notes": ["The remaining notes are on the crystal's structure and ground state.", "Each spin is spread over several atoms or lies between them. The spin density's absolute value adds up to 0.92 μB per formula unit, and the moments within atomic spheres, without their signs, to 0.70. The state that counts as parallel spins has a net moment of 0.92 μB per formula unit.", "The ground state's band edges weren't searched for again with spin–orbit coupling, so its gap with that may be too wide.", "In r²SCAN, a gap as narrow as this crystal's is often half the real one, or less."]}, "run_times": {"this_property": ["Our DFT code, r²SCAN single point with density of states (38 atoms, 108 k-points, 484-point k-mesh for the density of states, spin-polarised): 3.5 min on 16 vCPUs (Intel Xeon)."]}}